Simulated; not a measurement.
{"formula": "MoMnRh14", "space_group": "P4/mmm", "property": "Bader charges", "method": {"name": "r²SCAN, with Bader's analysis of the density", "program": "our DFT code", "known_error": "In our tests on over 100 crystals, our DFT code's and VASP's mean charges of an element differed by 0.01 e in the median, and by about 0.3 e at most, in perchlorates, where our DFT code's match a calculation with all the electrons."}, "notes": ["Sites are numbered by element in the order of the structure's list, and are given only where an element's atoms differ by 0.05 e or more.", "A Bader charge is not an oxidation state: in a salt it's usually smaller, and in an alloy it also counts how the atoms share the space.", "Our own script averages the atoms' charges, and gives any maximum of the density on a bond between two like atoms of a non-metal or metalloid to those atoms.", "Electrons between the atoms, as in an electride, count as an atom's unless the density has a maximum there.", "The remaining notes are on the crystal's structure and ground state.", "r²SCAN can give a metal moments that are too large, or that the real one lacks, and can choose the wrong order."], "values": {"mean_charges_e": {"Mo": 1.03, "Mn": 0.92, "Rh": -0.14}, "charges_of_unlike_sites_e": {"Rh1": 0.04, "Rh2": -0.04, "Rh3": -0.04, "Rh4": -0.28, "Rh5": -0.16}, "mean_basin_volumes_Å3": {"Mo": 12.3, "Mn": 9.8, "Rh": 14.2}}, "structure": {"cell": {"a": 5.393, "c": 7.6}, "sites": [["Mo", "1a", 0, 0, 0], ["Mn", "1c", 0.5, 0.5, 0], ["Rh", "1b", 0, 0, 0.5], ["Rh", "1d", 0.5, 0.5, 0.5], ["Rh", "2e", 0, 0.5, 0.5], ["Rh", "2f", 0, 0.5, 0], ["Rh", "8r", 0.2489, 0.2489, 0.2487]], "relaxed_in": "r²SCAN", "starting_structure": "a calculated one from the Alexandria database"}, "ground_state": {"method": "r²SCAN", "program": "our DFT code", "energy_above_hull_meV_per_atom": 32, "magnetic_order": "antiferromagnetic"}, "run_times": {"this_property": ["Our DFT code, r²SCAN single point with Bader charges (32 atoms, 600 k-points, spin-polarised): 3.5 min on 16 vCPUs (Intel Xeon)."]}}